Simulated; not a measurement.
{"formula": "Ti6C3N2", "space_group": "C2/m", "property": "Raman spectrum", "method": {"name": "harmonic modes at Γ, from force constants by perturbation theory in r²SCAN", "program": "The DFT code, with our own scripts for the modes and their symmetries", "known_error": "In our tests on 8 metals, half of 23 measured Raman lines were met within 2.1%, but three were 13 to 15% off."}, "notes": ["Only a few kinds of bond are examined in naming a mode's motion, so it may also stretch others.", "The lines' areas aren't calculated.", "The k-points can move a metal's low modes far: in our tests a denser mesh raised one by half in one metal, and made a large imaginary one real in another."], "caution": "Some of these results are doubtful; see the notes after them.", "structure": {"cell": {"a": 5.277, "b": 9.104, "c": 5.239, "beta": 109.65}, "sites": [["Ti", "4i", 0.2359, 0, 0.7644], ["Ti", "8j", 0.2379, 0.1766, 0.2466], ["C", "2a", 0, 0, 0], ["C", "4g", 0, 0.3344, 0], ["N", "4h", 0, 0.1669, 0.5]], "relaxed_in": "r²SCAN", "starting_structure": "a guess, made by putting other elements into another crystal's structure, and relaxing or resizing it with learned potentials"}, "values": {"lines_allowed_by_symmetry": 15, "strongest_line_cm-1": null, "strongest_line_percent_of_area": null, "strongest_line_efficiency_1e-9_per_cm_per_sr": null, "total_efficiency_1e-9_per_cm_per_sr": null, "lines": [{"frequency_cm-1": 255, "symmetry": "Ag", "kinetic_energy_and_motion": "Ti 100%"}, {"frequency_cm-1": 260, "symmetry": "Bg", "kinetic_energy_and_motion": "Ti 100%"}, {"frequency_cm-1": 287, "symmetry": "Bg", "kinetic_energy_and_motion": "Ti 98%"}, {"frequency_cm-1": 301, "symmetry": "Ag", "kinetic_energy_and_motion": "Ti 99%"}, {"frequency_cm-1": 307, "symmetry": "Ag", "kinetic_energy_and_motion": "Ti 97%"}, {"frequency_cm-1": 314, "symmetry": "Bg", "kinetic_energy_and_motion": "Ti 98%"}, {"frequency_cm-1": 351, "symmetry": "Bg", "kinetic_energy_and_motion": "Ti 99%"}, {"frequency_cm-1": 366, "symmetry": "Ag", "kinetic_energy_and_motion": "Ti 99%"}, {"frequency_cm-1": 411, "symmetry": "Ag", "kinetic_energy_and_motion": "Ti 99%"}, {"frequency_cm-1": 527, "symmetry": "Ag", "kinetic_energy_and_motion": "N 95%; stretches Ti–N"}, {"frequency_cm-1": 528, "symmetry": "Bg", "kinetic_energy_and_motion": "N 91%; stretches Ti–N"}, {"frequency_cm-1": 556, "symmetry": "Bg", "kinetic_energy_and_motion": "C 79%, N 19%; stretches Ti–C"}, {"frequency_cm-1": 575, "symmetry": "Bg", "kinetic_energy_and_motion": "N 83%, C 17%; stretches Ti–N"}, {"frequency_cm-1": 676, "symmetry": "Bg", "kinetic_energy_and_motion": "C 93%; stretches Ti–C"}, {"frequency_cm-1": 682, "symmetry": "Ag", "kinetic_energy_and_motion": "C 95%; stretches Ti–C"}], "optical_modes_by_where_symmetry_allows_them": {"Raman": "7Ag + 8Bg", "infrared": "6Au + 9Bu"}}, "ground_state": {"method": "r²SCAN", "program": "dft", "energy_above_hull_meV_per_atom": 0, "magnetic_order": "none"}, "notes_on_the_results": {"notes": ["In r²SCAN the crystal has no gap, so any laser would be in resonance.", "A separate calculation of its harmonic spectrum, by frozen waves, found no imaginary mode at its own wavevectors."]}, "run_times": {"this_property": ["r²SCAN DFPT Γ-point phonons with their ground state (11 atoms, 768 k-points): 29 min on 16 vCPUs (Intel Xeon)."]}}